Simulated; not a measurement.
{"formula": "PdGeIrO6", "space_group": "P-31c", "property": "magnetic ground state among collinear orders", "method": {"name": "r²SCAN", "program": "The DFT code, and the DFT code for spin–orbit coupling, in r²SCAN's locally collinear form", "known_error": "On oxides and halides that come out as metals without a U in our tests, it told rightly whether a magnet has a net moment or is an antiferromagnet in 25 of 44, and gave moments to 32 of 38 that have no magnetic order. Its competing phases and elements may have used any of our builds. Put on one zero, their energies agreed within 0.13 meV per atom in nine of ten, but about one magnetic run in fifty ended in another state."}, "notes": ["The moments are spins alone, and a site's is that within a sphere whose radius is about 0.4 of its atom's shortest bond. That holds only a third to three quarters of a 4d or 5d ion's spin.", "The values with spin–orbit coupling rest on a further run, with no atom moved and the spins started along c. All the others leave it out.", "Without a U, r²SCAN can turn an insulating oxide or halide with moments into a metal.", "The magnetic orders were compared without spin–orbit coupling, which is strong on Ir, and can change which is lowest.", "r²SCAN can give a metal moments that are too large, or that the real one lacks, and can choose the wrong order."], "caution": "Some of these results are doubtful; see the notes after them.", "values": {"magnetic_order": "ferromagnetic", "kind_of_order_is_decided_in_this_method": true, "net_moment_μB_per_formula_unit": 1.0, "magnetisation_T": 0.13, "site_moments_μB": {"Pd": -0.25, "Ir": 0.52, "O": 0.08}, "spin_polarisation_at_fermi_level_percent": -98, "whole_band_gap_of_the_insulating_spin_eV": 0.25, "with_spin_orbit": {"sizes_of_spin_moments_μB": {"Pd": 0.24, "Ir": 0.44}, "net_spin_moment_μB_per_formula_unit": 0.78}, "without_it_on_the_same_k_points": {"sizes_of_spin_moments_μB": {"Pd": 0.27, "Ir": 0.54}, "net_spin_moment_μB_per_formula_unit": 1.0}, "list_of_orders": [{"order": "parallel spins", "energy_meV_per_magnetic_atom": 0}, {"order": "spins opposed in 2/3 of the Ir–Ir pairs at 5.00 Å and 1/3 at 5.18 Å (no moment on Pd)", "energy_meV_per_magnetic_atom": 16.9}, {"order": "spins opposed in 2/3 of the Ir–Ir pairs at 5.00 Å and 2/3 at 5.18 Å (no moment on Pd)", "energy_meV_per_magnetic_atom": 17.3}]}, "structure": {"cell": {"a": 4.998, "c": 8.612}, "sites": [["Pd", "2b", 0, 0, 0], ["Ge", "2c", "1/3", "2/3", 0.25], ["Ir", "2d", "2/3", "1/3", 0.25], ["O", "12i", 0.0095, 0.3587, 0.1296]], "relaxed_in": "r²SCAN", "starting_structure": "a calculated one from the Alexandria database"}, "ground_state": {"method": "r²SCAN", "program": "The DFT code, and the DFT code for spin–orbit coupling, in r²SCAN's locally collinear form", "energy_above_hull_meV_per_atom": 114}, "notes_on_the_results": {"notes": ["By their coarse meshes of k-points, the list's energies can be several meV off.", "The polarisation is averaged over about 0.1 eV, and is negative since it favours the minority spin.", "This is the lowest state found from ten collinear starts. The list's distances and energies, per Ir, are from rougher runs with fewer k-points, on the structure relaxed from parallel spins. With the two compared states relaxed and with the full k-points, the best other state lies 13.2 meV per Ir higher. The list leaves out further states, from +20 up.", "The Pd and Ir ions lie on a symmetry axis and, by a rough count from the net moment, may have their d level partly filled, and no run started from a Jahn–Teller distortion that alternates from ion to ion. So r²SCAN could have missed a gap that needs such a distortion, or an order of the orbitals or charges.", "It is a half-metal, with its gap in the majority spin.", "The run with the coupling was started afresh, and also from larger moments. The starts ended within 0.1 meV per atom of each other, and the first is given.", "With spin–orbit coupling, Ir's spin density can point many ways within each atom, and r²SCAN has no unique form for that. The run with it takes the locally collinear form, which follows the spin's direction at each point. The gap and Ir's spin can depend strongly on that choice, and on the code. The projected form, which is the DFT code's default and takes only the spin along one axis, tends to give narrower gaps, and the multicollinear form wider ones. None is known to be the most accurate.", "The integral of the spin density's size, whatever its direction, is 1.44 μB per formula unit with the coupling and 1.70 without it."]}}